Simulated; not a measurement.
{"formula": "La2Ga2Si", "space_group": "Cmcm", "property": "magnetic moments under pressure", "method": {"name": "r²SCAN, from cells of slightly less and more volume with the shape and atoms relaxed, at 0 K", "program": "dft", "known_error": "In our tests of r²SCAN on three strongly magnetic metals, the net moment's fall with pressure was within 12% of the measured one in two of them, but three times too small in YFe₂, and in 29 crystals whose d ln m/d ln V was 1 or more, another meta-GGA found no magnetic order in half, and typically differed by a factor of two in the rest."}, "notes": ["The remaining notes are on the crystal's structure and ground state.", "r²SCAN can give a metal moments that are too large, or that the real one lacks, and can choose the wrong order."], "caution": "The crystal's structure or ground state is in some doubt; see the notes after the results.", "values": {"log_moment_slope_with_log_volume": -0.41, "hydrostatic_bulk_modulus_GPa": 70.7}, "structure": {"cell": {"a": 4.163, "b": 26.423, "c": 4.482}, "sites": [["La", "4c", 0, 0.0732, 0.25], ["La", "4c", 0, 0.7043, 0.25], ["Ga", "4c", 0, 0.3828, 0.25], ["Ga", "4c", 0, 0.4773, 0.25], ["Si", "4c", 0, 0.8295, 0.25]], "relaxed_in": "r²SCAN", "starting_structure": "a calculated one from the Open Quantum Materials Database"}, "ground_state": {"method": "r²SCAN", "program": "dft", "energy_above_hull_meV_per_atom": 9, "magnetic_order": "ferromagnetic", "kind_of_order_is_decided_in_this_method": false}, "notes_on_the_results": {"notes": ["With 2% less and more volume (steps of 0.02 in ln V), and the shape and atoms relaxed, in the same magnetic order, the pressure changes by +1.47 and −1.36 GPa, which is a bulk modulus of 70.7 GPa. Each 1% of volume changes a by 0.39%, b by 0.29% and c by 0.33%.", "The integral of the spin density's size, which is 0.12 μB per atom, changes by +0.75% when squeezed and by −0.90% when stretched, so d ln m/d ln V is −0.41. The net moment changes by +0.009 and −0.009 μB per formula unit.", "The remaining notes are on the crystal's structure and ground state.", "The magnetic order is undecided, since the lowest states are too close to rank with confidence."]}, "run_times": {"this_property": ["r²SCAN relaxation in a fixed cell, 8 runs (10 atoms, 495 k-points, spin-polarised): from 39 s (3 steps) to 91 s (4 steps) on 16 vCPUs (AMD EPYC), summing to 7.7 min."]}}